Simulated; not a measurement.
{"formula": "Re3B", "space_group": "Cmcm", "property": "the elastic constants, and the bulk, shear and Young's moduli, in a hybrid", "method": {"name": "small strains in a hybrid, starting from the crystal as relaxed in PBE0", "program": "dft", "run_in": "PBE0", "as_run": ["There are no elastic constants in PBE0. A strained cell's energy doesn't fit a stress that is linear in the strain, as happens near an instability. That was in r²SCAN at PBE0's lattice, where the cells are first relaxed, so none was run in PBE0."], "in_general": "The crystal is strained slightly along each independent direction, in the hybrid that relaxed it and its own magnetic order. Each cell's atoms are relaxed on a coarse k-mesh, and r²SCAN's change of stress on a fine one corrects for that, except in a magnetic or correlated insulator, or where a strain nearly closes r²SCAN's gap. The moduli are Hill's means at 0 K. The DFT code relaxes the crystal and each strained cell's atoms, and gives the stresses. Our own scripts combine them and fit the constants.", "caveats": ["This is the usual orthorhombic Re₃B. A monoclinic form has been made under high pressure, of which we have no coordinates."]}, "values": {"bulk_modulus_in_GPa": null, "shear_modulus_in_GPa": null, "Young's_modulus_in_GPa": null}, "structure": {"cell": {"a": 2.885, "b": 9.286, "c": 7.277}, "sites": [["Re", "4c", 0, 0.0761, 0.25], ["Re", "8f", 0, 0.3675, 0.065], ["B", "4c", 0, 0.7561, 0.25]], "relaxed_in": "PBE0", "starting_structure": "a measured one from the Crystallography Open Database"}, "notes_on_the_results": {"notes": ["There are no elastic constants in PBE0. A strained cell's energy doesn't fit a stress that is linear in the strain, as happens near an instability. That was in r²SCAN at PBE0's lattice, where the cells are first relaxed, so none was run in PBE0."]}, "run_times": {"this_calculation": ["r²SCAN relaxation in a fixed cell for the elastic constants, 7 runs (8 atoms, 5,290 k-points): from 73 s (6 steps) to 5.7 min (5 steps) on 16 vCPUs, summing to 18 min."]}}